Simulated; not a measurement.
{"formula": "Ag4Si", "space_group": "P-42_1c", "property": "band gap", "method": {"name": "HSE06, without phonons or spin–orbit coupling", "program": "dft", "known_error": "In our tests HSE06 closed several narrow gaps, of up to 0.3 eV, and an optical one of 0.75 eV. A zero can also be false where the real crystal has a lower symmetry."}, "values": {"band_gap_eV": 0.0}, "structure": {"cell": {"a": 5.522, "c": 5.761}, "sites": [["Ag", "8e", 0.1536, 0.2484, 0.3401], ["Si", "2a", 0, 0, 0]], "relaxed_in": "r²SCAN", "starting_structure": "a calculated one from the Alexandria database"}, "ground_state": {"method": "r²SCAN", "program": "dft", "energy_above_hull_meV_per_atom": 107, "band_gap_eV": 0.0, "magnetic_order": "none"}, "notes_on_the_results": {"notes": ["The valence and conduction bands overlap, by at least 0.36 eV."]}, "run_times": {"this_property": ["HSE06 single point with band energies (10 atoms, 5×5×5 k-mesh, bands at 9 k-points): 35 s on 16 vCPUs (AMD EPYC)."]}}